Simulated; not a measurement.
{"formula": "SrCuScS3", "space_group": "P2_1/m", "property": "band gap under pressure", "method": {"name": "r²SCAN, from cells of slightly less and more volume with the shape and atoms relaxed, at 0 K", "program": "dft", "known_error": "In our tests of r²SCAN on nine mostly stiff crystals without moments, the gap's dE/d ln V was on average 1.0 eV from the measured one and its dE/dP 7 meV per GPa, though a soft crystal's error per GPa can be many times that."}, "notes": ["The remaining notes are on the crystal's structure and ground state.", "r²SCAN puts Cu's and Ag's filled d levels too high, so such a compound's gap is typically 0.6 to 1.1 eV too narrow, and can close."], "caution": "Some of these results are doubtful; see the notes after them.", "structure": {"cell": {"a": 7.958, "b": 3.818, "c": 8.545, "beta": 105.77}, "sites": [["Sr", "2e", 0.2007, 0.25, 0.2438], ["Cu", "2e", 0.0856, 0.25, 0.5907], ["Sc", "2e", 0.6751, 0.25, 0.1612], ["S", "2e", 0.1097, 0.25, 0.8647], ["S", "2e", 0.5509, 0.25, 0.8436], ["S", "2e", 0.7725, 0.25, 0.4728]], "relaxed_in": "r²SCAN", "starting_structure": "a calculated one from the Open Quantum Materials Database"}, "values": {"gap_slope_with_pressure_meV_per_GPa": -15.0, "gap_slope_with_log_volume_eV": 0.96, "least_direct_gap_slope_with_log_volume_eV": 0.35, "hydrostatic_bulk_modulus_GPa": 64.1}, "ground_state": {"method": "r²SCAN", "program": "dft", "energy_above_hull_meV_per_atom": 16, "band_gap_eV": 0.71, "magnetic_order": "none"}, "notes_on_the_results": {"notes": ["With 2% less and more volume (steps of 0.02 in ln V), and the shape and atoms relaxed, the pressure changes by +1.33 and −1.23 GPa, which is a bulk modulus of 64.1 GPa. Each 1% of volume changes a by 0.46%, b by 0.25% and c by 0.29%, and the angles too.", "The r²SCAN gap changes by −20 meV when squeezed and by +18 meV when stretched, so dE/d ln V is 0.96 eV and dE/dP is −15.0 meV per GPa.", "The least direct gap changes by −8 meV when squeezed and by +6 meV when stretched, so its dE/d ln V is 0.35 eV and its dE/dP is −5.5 meV per GPa.", "A slope of under 1 eV in the volume is within the method's error, so even its sign is unsure.", "The remaining notes are on the crystal's structure and ground state.", "The crystal lies 16 meV per atom above another structure of this formula, one from Alexandria in space group Cmcm."]}, "run_times": {"this_property": ["r²SCAN relaxation in a fixed cell, 9 runs (12 atoms, 150 k-points): from 12 s (3 steps) to 32 s (4 steps) on 16 vCPUs (AMD EPYC), summing to 2.7 min.", "r²SCAN single point with band energies, 3 runs (12 atoms, 80 k-points, bands at 61 k-points): 7 to 9 s each on 16 vCPUs (AMD EPYC), summing to 25 s.", "Together these used 49 vCPU-minutes."]}}